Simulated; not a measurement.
{"formula": "CaMnFeP2", "space_group": "I-4m2", "property": "surface energy and work function", "of": {"face": "(0 0 1)", "termination": "half a plane of Ca, with P at 1.52 Å beneath it as cut"}, "method": {"name": "r²SCAN on a slab", "program": "dft", "known_error": "In our r²SCAN tests on four faces of Fe and Ni, work functions were 0.25 to 1.0 eV too low, and Fe's mean surface energy matched measurement; other magnets' are untested."}, "notes": ["The slab was started in the crystal's magnetic order, and no other was tried at the face.", "The surface stress is rough: in our test on one face of a metal, it went from 0.8 to 1.9 N/m with the mesh and the thickness.", "The moments are sizes, for each element's outermost atoms, however deep those lie. Each is within a sphere whose radius is about 0.4 of its atom's shortest bond, so a change in that bond at the face changes the value by that alone.", "The cut leaves half of one plane on each side, and a face that ends in a whole plane can have very different values.", "The cut breaks 26.7 Ca–P (3.13 Å) bonds per nm², for the two new faces together.", "The slab is bare and stoichiometric. A learned potential (PET-OMat) chose its cut and starting positions, from which r²SCAN relaxed it. A reconstruction may have been missed, and no other thickness was tried.", "The remaining notes are on the crystal's structure and ground state.", "r²SCAN puts the magnetic metals Cr, Fe and Co too low in energy beside many of their compounds, so one that has been made can seem unstable, most of all where that element is among its competing phases.", "r²SCAN can give a metal moments that are too large, or that the real one lacks, and can choose the wrong order."], "caution": "The crystal's structure or ground state is in some doubt; see the notes after the results.", "values": {"surface_energy_J_per_m2": 0.69, "work_function_eV": 1.66, "tensile_surface_stress_averaged_over_directions_N_per_m": 0.4, "outer_atoms_move_out_from_slab_middle_A": {"Ca": -0.38}, "moment_within_spheres_of_topmost_atoms_μB": {"Fe": 2.45, "Mn": 3.27}, "their_moment_within_spheres_in_the_crystal_μB": {"Fe": 2.31, "Mn": 3.17}}, "structure": {"cell": {"a": 3.873, "c": 11.173}, "sites": [["Ca", "2a", 0, 0, 0], ["Mn", "2c", 0, 0.5, 0.25], ["Fe", "2d", 0, 0.5, 0.75], ["P", "4e", 0, 0, 0.3636]], "relaxed_in": "r²SCAN", "starting_structure": "a calculated one from the Open Quantum Materials Database", "slab": {"atoms": 30, "thickness_A": 16.8, "surface_cell": {"a": 5.48, "b": 5.48, "gamma": 90.0}}}, "ground_state": {"method": "r²SCAN", "program": "dft", "energy_above_hull_meV_per_atom": 84, "magnetic_order": "ferrimagnetic", "kind_of_order_is_decided_in_this_method": false}, "notes_on_the_results": {"notes": ["Another cut of this face gives 0.97 J/m², as the mean of its two sides.", "The remaining notes are on the crystal's structure and ground state.", "The magnetic order is undecided, since the lowest states are too close to rank with confidence."]}, "run_times": {"this_property": ["The learned potential PET-OMat, first guess at the structure, which DFT may not use (5 atoms): 12 s on 4 vCPUs (AMD EPYC).", "The learned potential PET-OMat, screening and relaxations of candidate slabs, 3 runs (at most 96 atoms): from 36 s (1 face) to 2.1 min (12 faces) on 16 vCPUs, summing to 3.4 min.", "r²SCAN relaxation in a fixed cell, 5 runs (spin-polarised, cell with vacuum): from 71 s (30 atoms, 49 k-points, 5 steps) to 2.9 min (25 atoms, 50 k-points, 5 steps) on 16 vCPUs, summing to 8.2 min.", "r²SCAN single point, 7 runs (spin-polarised): from 57 s (5 atoms, 3,528 k-points) to 2.5 min (25 atoms, 98 k-points, cell with vacuum) on 16 vCPUs, summing to 11 min.", "r²SCAN single point, 2 runs (5 atoms, spin-polarised): 49 s (2,352 k-points) and 90 s (2,450 k-points) on 4 vCPUs (AMD EPYC).", "Together these used 6.1 vCPU-hours.", "These runs were for 5 cuts of its faces together."]}}